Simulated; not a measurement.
{"formula": "Tl2Co(SeO4)2·6H2O", "space_group": "P2_1/c", "property": "band gap", "method": {"name": "HSE06, without phonons or spin–orbit coupling, but for the values that name the coupling", "program": "dft", "known_error": "In our tests on 44 magnetic insulators of 3d metals, HSE06 missed the measured gap, mostly an edge of absorption, by 0.7 eV on average, and was usually too wide."}, "notes": ["Excitations within a partly filled d shell can absorb light far below this gap.", "That is with the moments along c, and is only an estimate, since a magnet's band edges may be other states in the two methods.", "Coordinates of k are in the reciprocal axes of the conventional cell.", "The remaining notes are on the crystal's structure and ground state.", "r²SCAN+U can choose the wrong magnetic order, or give one to a crystal that really has none."], "caution": "The crystal's structure or ground state is in some doubt; see the notes after the results.", "structure": {"cell": {"a": 6.321, "b": 12.502, "c": 9.335, "beta": 104.84}, "sites": [["Tl", "4e", 0.3435, 0.1588, 0.6381], ["Co", "2a", 0, 0, 0], ["H", "4e", -0.0026, 0.1872, 0.8569], ["H", "4e", 0.0708, 0.5969, 0.7639], ["H", "4e", 0.0962, 0.1217, 0.249], ["H", "4e", 0.3169, 0.0831, 0.2158], ["H", "4e", 0.3308, 0.6407, 0.5249], ["H", "4e", 0.3342, 0.5589, 0.398], ["Se", "4e", 0.2689, 0.6328, 0.0888], ["O", "4e", 0.0347, 0.6764, 0.1158], ["O", "4e", 0.026, 0.1125, 0.8348], ["O", "4e", 0.1667, 0.1064, 0.1693], ["O", "4e", 0.2279, 0.5635, 0.9349], ["O", "4e", 0.2933, 0.5669, 0.4921], ["O", "4e", 0.3946, 0.5549, 0.2278], ["O", "4e", 0.4303, 0.7358, 0.083]], "relaxed_in": "r²SCAN+U (U = 2.3 eV on Co)", "starting_structure": "a calculated one from the Materials Project"}, "values": {"band_gap_eV": 4.73, "gap_type": "direct", "valence_top_at": "zone-boundary point k = (0.5, 0, 0)", "conduction_bottom_at": "zone-boundary point k = (0.5, 0, 0)", "least_direct_gap_eV": 4.73, "band_gap_with_spin_orbit_eV": 4.6, "sizes_of_the_largest_moments_within_atomic_spheres_μB": {"Co": 2.65}}, "ground_state": {"method": "r²SCAN+U", "program": "dft", "energy_above_hull_meV_per_atom": 0, "band_gap_eV": 3.87, "band_gap_with_spin_orbit_eV": 3.74, "magnetic_order": "ferromagnetic", "kind_of_order_is_decided_in_this_method": false}, "notes_on_the_results": {"notes": ["Both edges belong to the minority spin.", "The gap with spin–orbit coupling is HSE06's, less the 0.13 eV that the coupling takes from the gap in r²SCAN+U on this structure.", "The remaining notes are on the crystal's structure and ground state.", "The magnetic order is undecided, since the lowest states are too close to rank with confidence.", "The ground state's band edges weren't searched for again with spin–orbit coupling, so its gap with that may be too wide."]}, "run_times": {"this_property": ["HSE06 single point with band energies (62 atoms, 12 k-points, bands at 6 k-points, spin-polarised): 2.2 min on 32 vCPUs (AMD EPYC)."]}}